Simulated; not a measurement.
{"material": "amorphous SiO₂/largely crystalline HfO₂ with an oxide layer of Zr, at 3.6×10¹⁴ cations/cm²", "family": "thinner and thicker dipole layers between amorphous silica and largely crystalline hafnia", "design": {"dopant": "Zr", "codopant": null, "share": 50, "cations": 4}, "added_cations_1e14_per_cm2": {"Zr": 3.63}, "method": "Learned potentials made this structure. NEP89 quenched the two films, and PET-MAD relaxed them, and then, with every mass set to 25 u, melted the middle of the stack at 5000 K, held it at 3200 K for 4.5 ps, cooled it to 1400 K in 9 ps and then to 100 K, and relaxed it. r²SCAN at 500 eV (PAW, Γ point, dipole correction) then relaxed it for up to 12 steps, towards 0.12 eV/Å. Atoms tagged 0 stayed where the potentials put them, and those tagged 2 moved as one body. The undoped stacks' and crystalline oxides' values were calculated beforehand in the DFT code, with the same PAW files. A threshold shift is the vacuum step of a blank, which is the same stack with a layer of HfO₂, less this stack's. The blank's layer has as many cations as this one. What HSE06 adds to the blank is taken from a blank with eight. No cell was tested for whether bonds still join the silica to the hafnia.", "check_against_measurements": "At this dose the method failed its check. With La, Al and Y, mean shifts from the blank were 0.165 V off, where predicting no shift gives 0.166, though the three came out in the measured order. From the stack with no layer, which wasn't the check's zero, they were 0.05 V off. The measured values were interpolated or scaled from other doses, and the other elements and quantities are unchecked at this one. No measured shift was compared for Zr.", "limits": "There is no silicon channel, gate metal or fixed charge, and the layer was put at the interface by hand. The potentials have no explicit long-range electrostatics. PET-MAD's energies favour large dipoles more than r²SCAN's do, so it probably exaggerates differences between layers. The slab's free faces can set its gap. The melt's height is fixed by an assumed volume for each oxide, which the added thickness mostly repeats.", "note": "This is one small glass. Its step scatters from glass to glass by 0.6 to 1.2 V, depending on the layer, so only the mean of many is a prediction. A state's shares are as the DFT code divides it among the atoms, and another division would give other shares.", "zero_of_the_shifts": "The blank only adds HfO₂ to HfO₂, which should shift nothing, yet its vacuum step lies 0.21 ± 0.05 V from that of the stack with no layer, for an unknown cause. So the zero of these shifts is unsure by about that much, and those from the blank were mostly more negative than the measured ones. This layer's mean shift is negative from the blank and positive from the stack with no layer, so the calculation doesn't show which way it moves a threshold.", "threshold_shift_of_all_cells_V": {"mean": -0.005, "standard_error": 0.066, "cells": 126, "mean_from_the_stack_with_no_layer": 0.207}, "r2SCAN": {"vacuum_step_hafnia_less_silica_eV": -1.852, "slab_gap_eV": 4.006, "highest_filled_state_shares": {"O": 0.95, "Si": 0.02, "Hf": 0.02, "Zr": 0.01}, "lowest_empty_state_shares": {"O": 0.42, "Si": 0.0, "Hf": 0.4, "Zr": 0.18}, "threshold_shift_V": -0.519, "largest_force_left_eV_per_angstrom": 0.381, "dopants": {"Zr": {"effective_coordination_number": 4.57, "oxygen_bond_angstrom": 2.039, "share_of_its_oxygens_on_Si": 0.47, "share_of_its_oxygens_on_Hf": 0.47}}, "Si_O_Si_bridges": 40, "oxygens_on_one_Si": 17, "O_O_bonds": 0}, "structure_from_the_learned_potentials": {"cell_angstrom": [10.5, 10.5, 28.0], "elements": "O O Si O Si Si Si O O O O Si O O O O O O O Si O Si O Si O Si Si O O Si O Si O O O O O Si O O Si O Si Si O O Si O O O O Si Si O O O Si O Si O O O O O O O O Si O Si Si O O O O O Hf O O Hf Hf Hf O O Hf O O O O O Hf O O Hf Hf Hf Hf O O O O O Hf O Hf O O O Hf O O O O O O O Hf Hf Hf Hf Hf O Hf Hf O O O O O O Hf O O Hf O O O Hf O O Hf O O O O O Zr O O O O Zr O Zr O Zr", "tags": "101011100100100101101010100100100100001110111010000001001110011101100010112121111111211222211212121111211221211222221111112121111111211112211111111111111111", "positions_angstrom": [[3.319, 1.361, 9.928], [4.858, 1.587, 7.541], [4.793, 6.563, 9.457], [4.294, 5.002, 6.62], [9.616, 1.562, 10.791], [2.286, 0.904, 11.11], [2.601, 8.761, 12.297], [9.667, 4.363, 6.024], [8.791, 8.791, 8.167], [0.729, 1.47, 11.044], [9.619, 6.216, 7.687], [8.195, 3.984, 6.645], [3.64, 5.599, 10.108], [8.882, 0.385, 5.073], [7.023, 5.058, 6.289], [9.448, 3.122, 10.417], [2.601, 3.229, 5.808], [2.7, 1.535, 12.518], [6.84, 3.23, 10.406], [2.325, 1.642, 5.909], [1.613, 9.007, 13.57], [7.65, 1.052, 5.919], [2.256, 9.796, 11.104], [9.894, 7.629, 8.424], [5.712, 0.501, 12.375], [5.708, 5.776, 6.877], [1.197, 8.036, 6.148], [10.225, 3.896, 13.825], [0.794, 8.129, 7.745], [0.125, 5.529, 6.594], [5.564, 6.985, 10.863], [8.999, 10.402, 8.173], [2.305, 1.253, 7.512], [2.308, 7.3, 11.649], [0.942, 1.291, 5.166], [7.701, 0.554, 7.471], [5.988, 5.991, 8.464], [3.509, 1.893, 8.419], [6.563, 5.138, 12.82], [4.057, 5.951, 12.8], [2.922, 5.801, 11.543], [0.524, 9.231, 5.296], [5.68, 6.43, 12.426], [5.108, 10.092, 13.572], [8.708, 1.314, 12.135], [8.339, 3.732, 8.242], [1.006, 2.779, 17.871], [3.242, 3.494, 8.428], [4.696, 9.592, 6.985], [5.389, 7.23, 6.215], [7.774, 2.646, 5.866], [4.857, 0.524, 6.284], [4.173, 8.086, 6.892], [8.287, 5.508, 10.326], [3.883, 7.493, 8.386], [3.593, 0.827, 5.3], [8.168, 3.964, 9.841], [4.119, 8.985, 12.834], [10.176, 5.535, 13.719], [1.544, 5.079, 7.254], [6.196, 0.616, 5.385], [1.069, 6.172, 14.318], [2.048, 4.531, 11.956], [10.034, 7.408, 10.004], [0.556, 6.672, 5.527], [9.181, 0.496, 9.659], [10.166, 5.861, 12.128], [10.387, 0.167, 5.653], [2.803, 8.039, 6.032], [2.924, 4.26, 7.023], [9.162, 6.636, 11.143], [10.269, 0.291, 7.263], [5.273, 2.602, 19.537], [8.671, 0.933, 20.08], [6.245, 4.429, 21.104], [4.172, 0.263, 14.704], [1.97, 6.175, 22.08], [5.159, 6.289, 19.591], [9.92, 2.937, 17.34], [1.526, 6.222, 18.399], [4.606, 6.485, 17.387], [1.602, 9.898, 18.339], [5.457, 8.212, 16.966], [8.656, 7.967, 20.076], [9.655, 0.926, 21.858], [7.734, 9.755, 18.411], [7.141, 4.218, 16.502], [6.243, 0.928, 21.111], [8.441, 2.676, 22.205], [3.3, 7.927, 22.042], [7.133, 6.181, 20.485], [2.576, 3.746, 14.577], [2.15, 10.016, 16.398], [1.97, 9.672, 22.084], [4.22, 8.008, 20.234], [7.134, 2.677, 20.486], [3.622, 1.159, 16.366], [8.439, 6.17, 22.201], [3.24, 7.691, 18.429], [4.876, 5.694, 15.457], [10.025, 6.057, 17.58], [7.593, 6.289, 18.454], [9.657, 4.427, 21.845], [9.263, 9.693, 14.207], [5.984, 4.127, 14.557], [3.296, 0.924, 22.031], [0.219, 2.668, 21.142], [6.501, 9.751, 14.486], [7.134, 9.678, 20.489], [8.644, 4.449, 20.012], [2.651, 5.977, 20.174], [8.439, 9.672, 22.211], [0.218, 6.174, 21.145], [0.217, 9.672, 21.153], [6.243, 7.928, 21.112], [0.93, 4.422, 22.918], [4.208, 4.366, 20.201], [4.167, 0.918, 20.183], [6.617, 9.723, 16.581], [8.643, 4.588, 17.871], [5.817, 2.978, 17.497], [7.634, 2.643, 18.485], [9.655, 7.927, 21.854], [7.981, 8.0, 14.015], [3.298, 4.428, 22.03], [0.629, 8.042, 18.676], [0.652, 1.282, 18.635], [2.655, 9.641, 20.214], [10.18, 9.834, 17.249], [4.836, 2.854, 15.788], [2.903, 5.599, 14.735], [5.195, 9.67, 19.707], [0.93, 0.927, 22.927], [9.101, 0.999, 18.004], [2.62, 6.068, 16.692], [4.552, 4.471, 18.072], [1.266, 4.193, 18.601], [1.969, 2.673, 22.078], [0.929, 7.921, 22.925], [3.281, 0.643, 18.359], [9.089, 7.932, 17.989], [0.357, 1.28, 14.421], [5.545, 0.905, 17.215], [2.924, 2.698, 20.287], [8.94, 6.289, 14.454], [8.378, 7.704, 12.059], [0.66, 9.894, 14.99], [4.969, 3.199, 13.12], [8.115, 8.263, 16.227], [7.364, 2.667, 13.982], [2.094, 2.423, 16.763], [6.382, 2.348, 12.154], [6.121, 7.515, 13.505], [8.806, 1.249, 14.236], [8.185, 0.897, 16.185], [1.49, 3.017, 13.168]]}, "structure_after_r2SCAN": {"cell_angstrom": [10.5, 10.5, 28.0], "elements": "O O Si O Si Si Si O O O O Si O O O O O O O Si O Si O Si O Si Si O O Si O Si O O O O O Si O O Si O Si Si O O Si O O O O Si Si O O O Si O Si O O O O O O O O Si O Si Si O O O O O Hf O O Hf Hf Hf O O Hf O O O O O Hf O O Hf Hf Hf Hf O O O O O Hf O Hf O O O Hf O O O O O O O Hf Hf Hf Hf Hf O Hf Hf O O O O O O Hf O O Hf O O O Hf O O Hf O O O O O Zr O O O O Zr O Zr O Zr", "tags": "101011100100100101101010100100100100001110111010000001001110011101100010112121111111211222211212121111211221211222221111112121111111211112211111111111111111", "positions_angstrom": [[3.378, 1.289, 9.906], [4.858, 1.587, 7.541], [4.824, 6.605, 9.427], [4.294, 5.002, 6.62], [9.75, 1.59, 10.731], [2.359, 0.855, 11.098], [2.587, 8.666, 12.194], [9.667, 4.363, 6.024], [8.791, 8.791, 8.167], [0.854, 1.554, 11.052], [9.619, 6.216, 7.687], [8.195, 3.984, 6.645], [3.772, 5.548, 10.07], [8.882, 0.385, 5.073], [7.023, 5.058, 6.289], [9.565, 3.14, 10.35], [2.601, 3.229, 5.808], [2.873, 1.457, 12.494], [6.968, 3.087, 10.405], [2.325, 1.642, 5.909], [1.74, 8.744, 13.584], [7.65, 1.052, 5.919], [2.107, 9.766, 11.097], [9.894, 7.629, 8.424], [5.926, 0.176, 12.236], [5.708, 5.776, 6.877], [1.197, 8.036, 6.148], [10.269, 3.697, 13.752], [0.794, 8.129, 7.745], [0.125, 5.529, 6.594], [5.57, 7.164, 10.781], [8.999, 10.402, 8.173], [2.305, 1.253, 7.512], [2.274, 7.235, 11.469], [0.942, 1.291, 5.166], [7.701, 0.554, 7.471], [5.988, 5.991, 8.464], [3.509, 1.893, 8.419], [6.641, 5.528, 12.843], [4.107, 6.073, 12.703], [2.973, 5.778, 11.447], [0.524, 9.231, 5.296], [5.676, 6.702, 12.353], [5.448, 9.633, 13.403], [8.837, 1.288, 12.051], [8.339, 3.732, 8.242], [1.418, 2.737, 17.635], [3.242, 3.494, 8.428], [4.696, 9.592, 6.985], [5.389, 7.23, 6.215], [7.774, 2.646, 5.866], [4.857, 0.524, 6.284], [4.173, 8.086, 6.892], [8.272, 5.466, 10.308], [3.883, 7.493, 8.386], [3.593, 0.827, 5.3], [8.227, 3.918, 9.833], [4.116, 8.918, 12.588], [10.22, 5.37, 13.638], [1.544, 5.079, 7.254], [6.196, 0.616, 5.385], [1.155, 5.906, 14.215], [2.173, 4.476, 11.882], [10.078, 7.352, 9.985], [0.556, 6.672, 5.527], [9.282, 0.503, 9.639], [10.193, 5.688, 12.046], [10.387, 0.167, 5.653], [2.803, 8.039, 6.032], [2.924, 4.26, 7.023], [9.216, 6.542, 11.098], [10.269, 0.291, 7.263], [5.676, 2.612, 19.314], [9.074, 0.946, 19.861], [6.656, 4.428, 20.873], [4.671, -0.189, 14.69], [2.381, 6.174, 21.85], [5.564, 6.281, 19.372], [10.323, 2.933, 17.133], [1.865, 6.194, 18.236], [4.922, 6.484, 17.153], [2.017, 9.853, 18.13], [5.893, 8.142, 16.756], [9.05, 7.956, 19.863], [10.066, 0.926, 21.628], [8.142, 9.758, 18.208], [7.462, 4.218, 16.277], [6.654, 0.928, 20.881], [8.852, 2.676, 21.975], [3.71, 7.926, 21.812], [7.544, 6.18, 20.255], [2.881, 3.726, 14.444], [2.509, 9.958, 16.202], [2.381, 9.672, 21.854], [4.635, 8.009, 20.008], [7.544, 2.677, 20.256], [4.023, 1.036, 16.122], [8.85, 6.17, 21.97], [3.616, 7.727, 18.219], [5.071, 5.681, 15.247], [10.409, 6.02, 17.399], [7.995, 6.276, 18.238], [10.068, 4.426, 21.615], [9.572, 9.732, 14.001], [6.204, 4.152, 14.29], [3.706, 0.924, 21.801], [0.629, 2.668, 20.912], [7.02, 9.791, 14.371], [7.544, 9.678, 20.258], [9.053, 4.437, 19.781], [3.058, 5.978, 19.957], [8.85, 9.672, 21.981], [0.628, 6.173, 20.914], [0.628, 9.672, 20.923], [6.654, 7.928, 20.882], [1.341, 4.421, 22.688], [4.62, 4.365, 19.973], [4.584, 0.92, 19.952], [6.965, 9.735, 16.408], [8.995, 4.562, 17.621], [6.163, 2.976, 17.245], [8.016, 2.647, 18.252], [10.066, 7.926, 21.624], [8.263, 8.11, 13.917], [3.708, 4.428, 21.8], [0.992, 8.033, 18.482], [1.052, 1.258, 18.428], [3.078, 9.648, 20.0], [10.564, 9.823, 17.036], [5.149, 2.779, 15.563], [3.052, 5.599, 14.593], [5.614, 9.669, 19.47], [1.341, 0.926, 22.697], [9.504, 1.004, 17.81], [2.889, 6.124, 16.52], [4.913, 4.478, 17.844], [1.721, 4.148, 18.361], [2.38, 2.673, 21.848], [1.34, 7.92, 22.695], [3.687, 0.617, 18.123], [9.475, 7.894, 17.79], [0.698, 1.27, 14.307], [5.938, 0.898, 17.031], [3.329, 2.689, 20.064], [9.044, 6.222, 14.352], [8.475, 7.655, 11.993], [0.891, 9.876, 14.92], [5.262, 3.208, 12.845], [8.527, 8.269, 16.049], [7.552, 2.653, 13.809], [2.459, 2.306, 16.511], [6.565, 2.029, 12.052], [6.132, 7.96, 13.317], [9.134, 1.404, 14.119], [8.566, 0.945, 16.017], [1.697, 2.958, 13.142]]}, "run_times": ["melt and quench of 2 cells with the learned potential PET-MAD, 64 runs (156 atoms): 1,876 to 5,556 s each on 4 vCPUs (AMD EPYC, Intel Xeon).", "r²SCAN relaxation, 128 runs (156 atoms): 100 to 693 s each on 16 vCPUs (AMD EPYC, Intel Xeon).", "HSE06 single point, 4 runs (156 atoms): 367 to 879 s each on 16 vCPUs (AMD EPYC, Intel Xeon)."]}